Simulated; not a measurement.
{"formula": "BaPbMnSe3", "space_group": "Cmcm", "property": "magnetocrystalline anisotropy and orbital moments", "method": {"name": "r²SCAN with spin–orbit coupling, in the projected form, by second variation", "program": "dft", "known_error": "On insulators with first-row d³ or high-spin d⁵ ions in our tests, it missed the measured anisotropy by up to 0.35 meV per magnetic atom. On eight of those in the DFT code, second variation missed by up to 0.13 meV, which was half of that crystal's measured value, and gave the wrong sign for one with a tiny anisotropy. r²SCAN has no unique form for spins that can tilt. On 60 random magnets with small cells, in the DFT code but with older PAW data and coarser k-meshes, the spin–orbit part in its multicollinear form, which we trust less, differed from the projected form's by a median of 21%, and had the other sign for 6. In the projected form, second variation came within 10% of self-consistent runs for 56 of the 58 of those that had both."}, "notes": ["In the calculated order, spins are opposed in all of the Mn–Mn pairs at 4.32 Å and in none at 5.79 Å. The real crystal's pattern can be another.", "The anisotropy is for 0 K, and includes the dipolar energy. We haven't tested the orbital moments against measurements.", "An element's sites are numbered as they come in the structure.", "The remaining notes are on the crystal's structure and ground state.", "Without spin–orbit coupling, the gap in r²SCAN+rVV10 of a compound of Pb, Bi or Po can be far wider than the real one, as it is in PbTe and Bi₂Te₃.", "With spin–orbit coupling a gap in r²SCAN+rVV10 is usually too narrow, so it needn't be nearer the real one than the gap without.", "r²SCAN+rVV10 can choose the wrong magnetic order, or give one to a crystal that really has none."], "caution": "Some of these results are doubtful; see the notes after them.", "values": {"anisotropy_constant_MJ_per_m3": 0.037, "anisotropy_energy_meV_per_magnetic_atom": 0.04, "easy_axis": "[0.40 1 0]", "hard_axis": "c", "direction_is_clear_of_the_known_error": false, "orbital_moments_μB": {"spins along [0.40 1 0]": {"Mn": 0.019, "Se2": 0.003}, "spins along [1 −0.04 0]": {"Mn": 0.02, "Se2": 0.003}}}, "structure": {"cell": {"a": 4.316, "b": 14.176, "c": 11.43}, "sites": [["Ba", "4c", 0, 0.2528, 0.25], ["Pb", "4a", 0, 0, 0], ["Mn", "4c", 0, 0.5337, 0.25], ["Se", "4c", 0, 0.9307, 0.25], ["Se", "8f", 0, 0.358, 0.5761]], "relaxed_in": "r²SCAN+rVV10", "starting_structure": "a calculated one from the Open Quantum Materials Database"}, "ground_state": {"method": "r²SCAN+rVV10", "program": "dft", "energy_above_hull_meV_per_atom": 54, "magnetic_order": "antiferromagnetic"}, "notes_on_the_results": {"notes": ["Spin–orbit coupling is added to the collinear state by second variation. In r²SCAN the spin moments within atomic spheres are Mn ±4.20, Se2 ±0.04 μB. Without spin–orbit coupling, and on a rough k-mesh, the gap is about 1.7 eV.", "The easiest direction comes out as [0.40 1 0]. Spins along [1 −0.04 0] cost 0.040 meV per magnetic atom more, and along c, the hardest, 0.214. The barrier between the first two is K = 0.0371 MJ/m³, to within about 0.0003 from the k-points and their smearing. K is less than semilocal functionals usually miss by in an insulator, so which direction is easier isn't settled. The order has less symmetry than the crystal, and this is for the domain whose spins are reversed by the shortest step along [1 −1 0] and kept by that along [110].", "In meV per magnetic atom, the energy along [1 −0.04 0] less that along [0.40 1 0] is made of −0.004 from spin–orbit coupling in second variation and +0.044 from the dipolar fields between the atoms (without a sample's shape). Half the change in each element's spin–orbit energy is Ba +0.000, Pb +0.020, Mn +0.000, Se −0.024. That splits what two elements cause together equally between them, and would add up to the first part if second order were exact.", "Orbital moments are means over a site's atoms, projected on orthogonalised (Löwdin) atomic orbitals, in second variation, and positive where parallel to the atom's spin.", "The elements' parts nearly cancel, so second variation may be far off a self-consistent result.", "The dipolar part is summed over the spin density of the run without spin–orbit coupling. It leaves out each atom's field on itself, taking an atom to be all the points that lie nearest to it.", "In its projected form, r²SCAN sees the spin density only along the direction that is being tested, so a tilt of the spins away from that direction has no exchange field.", "The finest k-mesh has 96 points, with a smearing of 0.05 eV. The directions are compared by their free energies at that smearing. The PAW data and the cutoff, of 528 eV, are the defaults of the DFT code.", "The remaining notes are on the crystal's structure and ground state.", "The ground state's band edges weren't searched for again with spin–orbit coupling, so its gap with that may be too wide."]}, "run_times": {"this_property": ["r²SCAN single point (24 atoms, 12 k-points, spin-polarised): 29 s on 8 vCPUs (Intel Xeon).", "NumPy and SciPy, dipolar sum over the spin density: 18 s on 8 vCPUs (Intel Xeon).", "r²SCAN single point with force-theorem magnetic anisotropy, continued from the converged state, 2 runs (24 atoms, 12 k-points, spin-polarised): 98 s and 8.8 min (96-point k-mesh for the non-self-consistent bands) on 8 vCPUs (Intel Xeon).", "Together these used 90 vCPU-minutes."]}}